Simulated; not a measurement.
{"property": "adsorption energy", "adsorbate": "C4F8", "adsorbate_name": "octafluorocyclobutane", "adsorbate_formula": "C4F8", "surface": "bare rutile TiO₂(110)", "series": ["Adsorption of the fluorocarbons on bare rutile TiO₂(110), changing the carbon frame", "Adsorption of C4F8 on rutile TiO₂(110), changing how the surface is ended"], "definition": "The energy of the slab with one adsorbate, less those of the relaxed clean slab and the free adsorbate, so that a negative one means binding. It has no zero-point, thermal or spin–orbit term.", "method": "Plane-wave PAW DFT, with a dipole correction and Gaussian smearing of 0.01 eV, extrapolated to none. r²SCAN+rVV10 relaxed the slabs at a cutoff of 570 eV with a shifted 2×2 mesh. rev-vdW-DF2, RPBE-D3, HSE06-D3 and ωB97M-V are self-consistent single points on those structures, at 510 eV (570 for ωB97M-V). D3 is the dftd3 library's, with zero damping for RPBE and Becke–Johnson damping for HSE06. The free adsorbate is in a box, at Γ, relaxed from a conformer that the learned potential OrbMol chose. The DFT code's cutoffs are the middle of a smooth edge, and its single points have its search for lower electronic states. The slab's runs have no spin, and that with the adsorbate was tested for a magnetic state.", "slab": "The slab was cut from the bulk crystal, with 3 trilayers, of which the lowest is held. Its back has split water, which stands in for the crystal below. Its cell has 78 O, 12 H and 36 Ti, and one adsorbate on one side, which is 0.87 per nm².", "search": "The learned potential PET-MAD with D3 and another learned potential proposed poses from 240 starts and 48 further moves. DFT took a few steps in 10 trials, and went on to relax 4. The search was for the whole molecule, and didn't look for its reactions, whose products may lie much lower. Starts were put in contact, so a barrier may lie between the gas and a structure here.", "known_errors": "Against 25 measured energies of small molecules on bare MgO, TiO₂ and ZnO, r²SCAN+rVV10 passed our check. It missed them by 0.12 eV on average (20% of their mean), always binding too strongly, and changes between like cases by 0.08 eV (23%). The other methods' errors in the energies were 9% in rev-vdW-DF2, 17% in RPBE-D3, 24% in HSE06-D3 and 19% in ωB97M-V. None of those adsorbates had F, so this case counts as unchecked. In 76 adsorptions of molecules on silicon and, less often, its oxide and nitride, mostly weak ones, the mean differences from our values corrected to CCSD(T) were 8% (0.05 eV) for r²SCAN+rVV10, 10% for rev-vdW-DF2, 12% for ωB97M-V, 15% for RPBE-D3 and 17% for HSE06-D3. In 70 random cases, two searches that were at least as thorough as this one differed by over 0.05 eV in five (by up to 1.2 eV, or about 50%), and in a sixth only one of them found a minimum with the molecule whole. So a lower structure is missed in a few per cent or more. In 25 cases, 1.3 to 2 times the area moved the energy by 0.02 eV on average (1%), and 0.19 at most. In 27 cases on nine crystalline faces, a slab half as thick again moved it by 0.01 eV on average (1%) and 0.08 at most, but on rutile TiO₂(110) the thickness moved it by up to 0.3 eV (12%).", "notes": ["Binding on this face swings with the number of layers. On the bare slab, split water is bound about 0.1 eV (8%) more strongly than the mean for six and seven layers, and NH₃ within 2% of it. The slab's highest filled level lies in its lower half, about 0.3 eV inside the upper half's gap."], "adsorption_energy_eV": {"r²SCAN+rVV10": -0.65, "rev-vdW-DF2": -0.44, "RPBE-D3": -0.27, "HSE06-D3": -0.53, "ωB97M-V": -0.65}, "agreement": "The 5 functionals agree on the sign. They span 0.38 eV, or 58% of r²SCAN+rVV10's value.", "log10_of_the_desorption_rate_per_s": {"about": "Only an estimate, which takes the binding energy for the barrier. Its prefactor of 1e16 per second is assumed, and could be off by two or three powers of ten. Each 0.1 eV of error in the energy is about another, and r²SCAN+rVV10 mostly binds too strongly, so the true rate is probably higher, and may lie outside the range. A reaction may come first.", "150 °C": {"r²SCAN+rVV10": 8, "range_over_the_functionals": [8, 13]}, "300 °C": {"r²SCAN+rVV10": 10, "range_over_the_functionals": [10, 14]}}, "in_r²SCAN+rVV10": {"geometry": {"about": "A bond here is a distance within 0.4 Å of the sum of two covalent radii, or 0.3 Å with H.", "binding": "2 of its F are each bonded to 1 Ti of the surface.", "bonds_to_the_surface": {"adsorbate F (which had bonds to 1 C) to surface Ti (which had bonds to 5 O)": {"ang": [2.5, 2.52], "bond_index_ICOBI": [0.08, 0.08]}}, "height_of_its_lowest_F_over_the_outermost_O_ang": 1.08, "its_most_changed_bonds_free_and_adsorbed_ang": {"C–F": [[1.331, 1.354], [1.34, 1.362], [1.331, 1.317], [1.34, 1.327]]}, "largest_move_in_the_slab_but_for_H_ang": {"O": 0.07}, "shortest_distance_to_its_periodic_images_ang": 6.8}, "parts_of_the_energy_eV": {"straining_the_slab": 0.03, "straining_the_adsorbate": 0.03, "joining_the_two_in_those_shapes": -0.71}, "rVV10's_term_within_the_whole_eV": -0.39, "bader_charges_e": {"net_on_the_adsorbate's_atoms": -0.01, "at_its_closest_bonds_before_and_after": {"adsorbate F (which had bonds to 1 C)": [-0.66, -0.68], "surface Ti (which had bonds to 5 O)": [2.33, 2.34]}}, "dipole_of_the_free_adsorbate_debye": 0.0, "shift_of_the_vacuum_level_on_adsorption_eV": -0.44, "other_relaxed_structures": [{"binding": "1 of its F is bonded to 1 Ti of the surface.", "closest_bonds": ["adsorbate F (which had bonds to 1 C) to surface Ti (which had bonds to 5 O), 2.46 Å"], "energy_from_the_same_zero_eV": -0.59}, {"binding": "Its F is near enough to the surface's Ti for a long or partial bond.", "closest_bonds": ["adsorbate F (which had bonds to 1 C) to surface Ti (which had bonds to 5 O), 2.73 Å"], "energy_from_the_same_zero_eV": -0.54}], "structure": {"about": "In Å, from the slab's nearest atom, with z along the outward normal.", "cell_ang": [[10.972, 0.0, 0.0], [3.312, 10.46, 0.0], [0.0, 0.0, 31.0]], "adsorbate": ["F 1.25 2.92 3.74", "C 1.60 1.66 3.59", "F 2.40 1.52 2.51", "C 0.42 0.61 3.64", "F -0.69 1.13 4.14", "F 0.14 -0.06 2.50", "C 1.24 -0.23 4.69", "F 1.81 -1.30 4.14", "F 0.56 -0.57 5.78", "C 2.24 0.97 4.85", "F 2.01 1.67 5.97", "F 3.53 0.66 4.74"], "nearest_atoms_of_the_slab": ["Ti 0.00 0.00 0.00", "Ti 2.38 1.74 0.00", "O 0.46 4.36 1.41", "O 1.92 -0.13 0.23", "O -0.48 -1.86 0.28", "O 4.30 1.63 0.29", "O 0.47 1.86 0.31", "O -1.92 0.10 0.30", "O 1.90 -2.60 1.42", "O 2.86 3.60 0.31", "O 4.28 -0.86 1.42", "O -1.90 2.60 1.42"]}}, "orbital_levels_from_the_vacuum_eV": {"about": "A thin slab's edges differ from a thick crystal's, and may be those of either face. An empty level within 1.2 eV of the vacuum is left out.", "r²SCAN+rVV10": {"clean_slab_over_the_whole_zone": {"highest_filled": -7.53, "lowest_empty": -5.3}, "free_adsorbate": {"highest_filled": -8.22, "lowest_empty": -1.9}, "clean_slab_on_the_mesh": {"highest_filled": -7.59, "lowest_empty": -5.22}, "with_the_adsorbate_on_the_mesh": {"highest_filled": -7.15, "lowest_empty": -4.77, "shares_of_those_on_the_adsorbate": [0.0, 0.0]}}, "HSE06": {"clean_slab_over_the_whole_zone": {"highest_filled": -8.26, "lowest_empty": -4.88}, "free_adsorbate": {"highest_filled": -9.23, "lowest_empty": -1.52}, "clean_slab_on_the_mesh": {"highest_filled": -8.33, "lowest_empty": -4.82}, "with_the_adsorbate_on_the_mesh": {"highest_filled": -7.9, "lowest_empty": -4.38, "shares_of_those_on_the_adsorbate": [0.0, 0.0]}}}, "runs_below": "They are those on the slab with its adsorbate, and any that ran out of memory. The references' had like inputs, and are left out with their warnings. The first steps were stopped after six on purpose, which the DFT code can call a failure.", "run_times": ["relaxations with a learned potential, and not DFT (138 atoms): 29 s on one shared H100.", "search for poses with the learned potential PET-MAD-S 1.6.0 and D3 (138 atoms): 1,753 s on 16 vCPUs (AMD EPYC).", "r²SCAN+rVV10 first steps from several poses in the DFT code, 3 runs (138 atoms): 861 to 1,389 s each on 8 vCPUs (AMD EPYC).", "r²SCAN+rVV10 relaxation, 2 runs (138 atoms): 114 to 1,552 s each on 8 vCPUs (AMD EPYC, Intel Xeon).", "r²SCAN+rVV10 single point, 3 runs (138 atoms): 541 to 1,534 s each on 16 vCPUs (AMD EPYC, Intel Xeon).", "rev-vdW-DF2 and RPBE single points (138 atoms): 195 s on 8 vCPUs (Intel Xeon).", "HSE06 single point (138 atoms): 1,011 s on 16 vCPUs (AMD EPYC).", "run in the DFT code that needed more memory: 2,849 s on 16 vCPUs (Intel Xeon).", "ωB97M-V single point (138 atoms): 3,244 s on 32 vCPUs (Intel Xeon)."]}